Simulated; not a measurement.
{"formula": "Na2CaP4O12", "space_group": "P4/nbm", "property": "lattice thermal conductivity", "of": {"temperature_K": 600}, "method": {"name": "the phonons' Boltzmann equation with three-phonon, four-phonon and isotope scattering, and wave-like tunnelling between branches, on forces from r²SCAN", "program": "The DFT code, phono3py 4.13 and FourPhonon 1.3, with our own scripts for the force constants", "known_error": "In our test of r²SCAN near 300 K on 7 crystals with such strongly damped phonons, it was typically a factor of 1.4 from the measured value, and mostly too low."}, "notes": ["The conductivity is a mean over directions, for the perfect lattice as it is at 0 K, whether or not that survives to this temperature.", "The force constants were fitted to the forces in 38 randomly displaced supercells, with Born charges found by perturbation theory with r²SCAN.", "The strongest bonds set the cubic forces' share, which says little of a loosely held atom.", "The carriers' medians are weighted by the heat that each mode carries, and that of the free path needn't be the product of the other two. These medians follow whichever modes still carry the heat, so more scattering can raise them.", "Branches are counted from the lowest at each wavevector.", "The phonons' mesh has 175 wavevectors, and a listed mode's share of the heat is that of all its equivalent wavevectors together. The modes nearest Γ also stand for the longer waves that the mesh misses, so their shares, and those of the lowest frequencies, depend on the mesh. The four-phonon rates are sampled at random, so the lifetime and share of a mode that is scattered mostly that way can be far off.", "Tunnelling between branches is in the conductivity, and is left out of the shares of the heat and of the medians.", "An element's sites are numbered in the order in which the structure lists them.", "Wavevectors q are in the reciprocal axes of the conventional cell.", "The remaining notes are on the crystal's structure and ground state.", "The gap in r²SCAN is typically 20 to 30% too narrow, by our tests."], "caution": "Some of these results are doubtful; see the notes after them.", "values": {"conductivity_W_per_m_K": 1.7, "conductivity_by_axis_W_per_m_K": {"a": 1.7, "b": 1.7, "c": 1.6}, "isotopically_pure_conductivity_W_per_m_K": 1.7, "conductivity_in_100_nm_grains_W_per_m_K": 1.6, "conductivity_by_axis_within_one_100_nm_grain_W_per_m_K": {"a": 1.6, "b": 1.6, "c": 1.6}, "frequency_below_which_heat_is_carried_in_100_nm_grains_cm-1": {"50%": 110, "90%": 553}, "percent_of_heat_by_the_lowest_three_branches_in_100_nm_grains": 39, "lattice_thermal_diffusivity_mm2_per_s": 0.58, "isochoric_heat_capacity_MJ_per_m3_K": 2.93, "heat_carriers": {"median_free_path_nm": 2.9, "median_speed_km_per_s": 2.8, "median_lifetime_ps": 1.2, "percent_of_heat_capacity_that_carries_half_the_heat": 1.6}, "frequency_below_which_heat_is_carried_cm-1": {"50%": 84, "90%": 539}, "percent_of_heat_by_frequency_cm-1": {"0 to 200": 71, "200 to 400": 11, "400 to 600": 9, "600 to 800": 1, "800 to 1000": 2, "1000 to 1200": 2, "over 1200": 3}, "percent_of_heat_by_branch": {"1": 14, "2": 15, "3": 14, "4": 8, "5": 0, "6": 0, "7 to 114": 48}, "modes_that_carry_the_most_heat": [{"branch": 3, "at": "q = (1/5, 0, 0)", "equivalent_wavevectors": 4, "frequency_cm-1": 45, "speed_km_per_s": 6.2, "lifetime_ps": 5.7, "percent_of_heat": 6.6}, {"branch": 1, "at": "q = (1/5, 0, 1/7)", "equivalent_wavevectors": 8, "frequency_cm-1": 43, "speed_km_per_s": 3.4, "lifetime_ps": 6.4, "percent_of_heat": 4.8}, {"branch": 4, "at": "q = (1/5, 1/5, 0)", "equivalent_wavevectors": 4, "frequency_cm-1": 70, "speed_km_per_s": 6.6, "lifetime_ps": 3.6, "percent_of_heat": 4.3}, {"branch": 2, "at": "q = (1/5, 0, 0)", "equivalent_wavevectors": 4, "frequency_cm-1": 32, "speed_km_per_s": 4.6, "lifetime_ps": 4.9, "percent_of_heat": 3.0}, {"branch": 3, "at": "q = (0, 0, 1/7)", "equivalent_wavevectors": 2, "frequency_cm-1": 59, "speed_km_per_s": 5.8, "lifetime_ps": 3.8, "percent_of_heat": 3.0}, {"branch": 2, "at": "q = (1/5, 1/5, 1/7)", "equivalent_wavevectors": 8, "frequency_cm-1": 53, "speed_km_per_s": 3.5, "lifetime_ps": 4.1, "percent_of_heat": 2.9}, {"branch": 2, "at": "q = (1/5, 0, 1/7)", "equivalent_wavevectors": 8, "frequency_cm-1": 48, "speed_km_per_s": 4.0, "lifetime_ps": 2.6, "percent_of_heat": 2.8}, {"branch": 2, "at": "q = (2/5, 1/5, 1/7)", "equivalent_wavevectors": 16, "frequency_cm-1": 67, "speed_km_per_s": 3.2, "lifetime_ps": 1.9, "percent_of_heat": 1.7}], "heat_capacity_weighted_anharmonic_linewidth_percent_of_frequency": 5.8, "that_linewidth_without_four_phonon_scattering_percent": 2.9, "cubic_forces_at_classical_thermal_displacements_percent_of_harmonic": 18, "four_phonon_percent_of_heat_carrying_phonons_scattering": 20, "tunnelling_percent_of_conductivity": 37}, "structure": {"origin_choice": 2, "cell": {"a": 9.645, "c": 4.95}, "sites": [["Na", "4e", 0, 0, 0], ["Ca", "2a", 0.25, 0.25, 0], ["P", "8l", 0.5319, 0.25, 0.5], ["O", "8m", 0.1369, 0.8631, 0.3712], ["O", "16n", 0.0436, 0.1889, 0.2672]], "relaxed_in": "r²SCAN", "starting_structure": "a measured one from the Crystallography Open Database"}, "ground_state": {"method": "r²SCAN", "program": "dft", "energy_above_hull_meV_per_atom": 0, "magnetic_order": "none"}, "notes_on_the_results": {"notes": ["The conductivity would be 24% higher without four-phonon scattering, and unchanged in the relaxation-time approximation.", "Our own correction for the longest sound waves, which phono3py's mesh samples poorly, gives 8% of the conductivity.", "The grains' walls are taken to scatter every phonon. The conductivity in grains includes 0.62 W/(m K) of tunnelling, which was calculated again with the walls' scattering added to the modes' widths. The values by axis within one grain include tunnelling.", "Tunnelling isn't calculated again for the mean values without four-phonon scattering and with one isotope of each element, but is held at 0.62 W/(m K).", "By the fitted force constants, the lowest optical mode at Γ is 54 cm⁻¹, with 71% of its kinetic energy on O (63% on O2) and 21% on P; and the lowest mode of the waves that double the cell, at X, is 55 cm⁻¹, moving the atoms mostly along c, with 49% of its kinetic energy on O (35% on O2 and 14% on O1), 26% on P and 15% on Na. A mode can be low because its atoms are heavy, so these shares needn't show which atom is held most loosely.", "At 600 K its phonons are strongly damped. Heat then also shifts their frequencies, which is left out, and can change the value by a third or more.", "A separate calculation of its harmonic spectrum, by frozen waves, found no imaginary mode at its own wavevectors."]}, "run_times": {"this_property": ["Drawing of randomly displaced supercells: 4 s on 4 vCPUs (AMD EPYC).", "r²SCAN single point, 42 runs: from 11 s (114 atoms, 3 k-points) to 30 s (152 atoms, 4 k-points) on 16 vCPUs, summing to 14 min.", "r²SCAN DFPT permittivity and Born charges with their ground state (38 atoms, 24 k-points, further k-points of its own for the field's response): 26 s on 16 vCPUs (AMD EPYC).", "phono3py and FourPhonon, phonon Boltzmann transport with three-phonon scattering and randomly sampled four-phonon processes, after a fit of force constants to given forces (38 atoms, 175 three-phonon q-points): 8.9 min on 16 vCPUs (AMD EPYC).", "Together these used 6.2 vCPU-hours."]}}